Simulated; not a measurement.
{"formula": "InS", "space_group": "Immm", "property": "effective masses", "method": {"name": "r²SCAN+rVV10 without spin–orbit coupling or phonons, as the bare bands' conductivity masses, averaged over each edge's carriers at 300 K", "program": "The DFT code and BoltzTraP2 26.3.1", "known_error": "In our tests against HSE06 with spin–orbit coupling, r²SCAN's mean masses were 8% off for the electrons of 12 semiconductors and 13% off for the holes of nine, which were mostly too light."}, "notes": ["A carrier's mass is the harmonic mean over directions.", "The distance to the next band is the least at one k-point, among the states within 0.1 eV of the edge.", "Coordinates of k are in the reciprocal axes of the conventional cell.", "The remaining notes are on the crystal's structure and ground state.", "The gap in r²SCAN+rVV10 is typically 20 to 30% too narrow, by our tests."], "caution": "The crystal's structure or ground state is in some doubt; see the notes after the results.", "values": {"electron_mass_mₑ": 0.31, "electron_masses_by_direction_mₑ": {"along a": 0.25, "along c": 0.25, "along b": 0.58}, "electron_density_of_states_mass_mₑ": 0.52, "effective_density_of_conduction_states_at_300_K_per_cm3": 9.3e+18, "conduction_bottom_at": "near k = (0, 0, 0.61)", "distance_to_the_next_conduction_band_eV": 1.67, "hole_mass_mₑ": 0.5, "hole_masses_by_direction_mₑ": {"along b": 0.19, "along a": 1.9, "along c": 3.4}, "hole_density_of_states_mass_mₑ": 3.5, "effective_density_of_valence_states_at_300_K_per_cm3": 1.6e+20, "valence_top_at": "near k = (0.5, 0.5, 0.5)", "distance_to_the_next_valence_band_eV": 0.61}, "measured": ["Measured on InS (orthorhombic, Pnnm): electron mass 0.4 m_e."], "structure": {"cell": {"a": 3.902, "b": 5.578, "c": 9.54}, "sites": [["In", "4i", 0, 0, 0.1451], ["S", "4j", 0.5, 0, 0.312]], "relaxed_in": "r²SCAN+rVV10", "starting_structure": "a calculated one from the Alexandria database"}, "ground_state": {"method": "r²SCAN+rVV10", "program": "dft", "energy_above_hull_meV_per_atom": 21, "magnetic_order": "none"}, "notes_on_the_results": {"notes": ["The remaining notes are on the crystal's structure and ground state.", "The crystal's relaxation began in space group C2/m with 4 atoms in the primitive cell, and ended within 0.03 Å of the higher symmetry of space group Immm.", "The crystal's strongest bonds, judged by their lengths, formed layers before its relaxation, and now form a three-dimensional network.", "The crystal lies 21 meV per atom above another structure of this formula, a measured one (COD 1540925) in space group Pnnm."]}, "run_times": {"this_property": ["r²SCAN+rVV10 single point with band energies, 6 runs (4 atoms, 80 k-points): from 5 s (bands at 1 k-point) to 11 s (bands at 320 k-points) on 4 vCPUs (AMD EPYC), summing to 47 s.", "BoltzTraP2, band interpolation and Boltzmann transport (4 atoms, 3 bands, 684 irreducible k-points): 14 s on 4 vCPUs (AMD EPYC).", "Together these used 4.1 vCPU-minutes."]}}